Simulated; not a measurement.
{"formula": "SrSnN2", "space_group": "I-42d", "property": "elastic stiffness", "method": {"name": "r²SCAN, from the stresses under strains of about 1% with the atoms relaxed, at 0 K", "program": "dft", "known_error": "In our tests of r²SCAN on semiconductors and insulators without moments, the bulk modulus was typically 6% from the measured one (167 crystals), and the shear modulus 4%, mostly too high (57)."}, "notes": ["The constants are the independent ones, in Voigt's notation, with x along a and y in the plane of a and b.", "The values leave out spin–orbit coupling.", "The remaining notes are on the crystal's structure and ground state.", "The gap in r²SCAN is typically 20 to 30% too narrow, by our tests."], "values": {"bulk_modulus_GPa": null, "shear_modulus_GPa": null, "young_modulus_GPa": null, "poisson_ratio": null, "elastically_stable": false, "elastic_constants_GPa": {"C11": 229, "C12": 64.4, "C13": 70.3, "C33": 78.9, "C44": 53.1, "C66": -4.2}, "density_g_per_cm3": 5.72}, "structure": {"cell": {"a": 5.926, "c": 7.742}, "sites": [["Sr", "4a", 0, 0, 0], ["Sn", "4b", 0, 0, 0.5], ["N", "8d", 0.3167, 0.25, 0.125]], "relaxed_in": "r²SCAN", "starting_structure": "a calculated one from the Alexandria database"}, "ground_state": {"method": "r²SCAN", "program": "dft", "energy_above_hull_meV_per_atom": 0, "magnetic_order": "none"}, "notes_on_the_results": {"notes": ["The crystal is mechanically unstable, and has no moduli: the strain ε₆ lowers its energy."]}, "run_times": {"this_property": ["r²SCAN relaxation in a fixed cell for the elastic constants, 5 runs (8 atoms, 5×5×5 k-mesh): from 8 s (1 step) to 35 s (5 steps) on 4 vCPUs (AMD EPYC), summing to 2.0 min."]}}